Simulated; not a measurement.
{"material": "amorphous SiO₂/largely crystalline HfO₂ with an oxide layer of 50% In and 50% Ti", "family": "dipole layers between amorphous silica and largely crystalline hafnia", "design": {"dopant": "In", "codopant": "Ti", "share": 50}, "added_cations_1e14_per_cm2": {"In": 3.63, "Ti": 3.63}, "method": "Learned potentials made this structure. NEP89 quenched the two films, and PET-MAD relaxed them, and then, with every mass set to 25 u, melted the middle of the stack at 5000 K, held it at 3200 K for 4.5 ps, cooled it to 1400 K in 9 ps and then to 100 K, and relaxed it. r²SCAN at 500 eV (PAW, Γ point, dipole correction) then relaxed it for up to 12 steps, towards 0.12 eV/Å. Atoms tagged 0 stayed where the potentials put them, and those tagged 2 moved as one body. The undoped stacks' and crystalline oxides' values were calculated beforehand in the DFT code, with the same PAW files. A threshold shift is the vacuum step of a blank, which is the same stack with a layer of HfO₂, less this stack's.", "check_against_measurements": "This method missed its check: for six elements, differences between mean shifts were 0.32 V off, where 0.25 was allowed and predicting no change gives 0.44. That supports a large change's direction, and not its size. The other quantities are unchecked. No measured shift was compared for In. Measured with Ti alone, in other stacks: about +0.25 V for 1 nm of its oxide (Maeng et al., Applied Physics Letters 96, 082905, 2010).", "limits": "There is no silicon channel, gate metal or fixed charge, and the layer was put at the interface by hand. The potentials have no explicit long-range electrostatics. PET-MAD's energies favour large dipoles more than r²SCAN's do, so it probably exaggerates differences between layers. The slab's free faces can set its gap. The melt's height is fixed by an assumed volume for each oxide, which the added thickness mostly repeats.", "note": "This is one small glass. Its step scatters from glass to glass by 0.6 to 1.2 V, depending on the layer, so only the mean of many is a prediction. A state's shares are as the DFT code divides it among the atoms, and another division would give other shares.", "zero_of_the_shifts": "The blank only adds HfO₂ to HfO₂, which should shift nothing, yet its vacuum step lies 0.26 ± 0.05 V from that of the stack with no layer, for an unknown cause. So the zero of these shifts is unsure by about that much, and those from the blank were mostly more negative than the measured ones. This layer's mean shift is negative from the blank and positive from the stack with no layer, so the calculation doesn't show which way it moves a threshold.", "threshold_shift_of_all_cells_V": {"mean": -0.048, "standard_error": 0.059, "cells": 126, "mean_from_the_stack_with_no_layer": 0.223}, "r2SCAN": {"vacuum_step_hafnia_less_silica_eV": -1.219, "slab_gap_eV": 2.085, "highest_filled_state_shares": {"Si": 0.0, "O": 0.95, "Hf": 0.05, "In": 0.0, "Ti": 0.0}, "lowest_empty_state_shares": {"Si": 0.03, "O": 0.47, "Hf": 0.0, "In": 0.43, "Ti": 0.07}, "threshold_shift_V": -0.474, "largest_force_left_eV_per_angstrom": 0.084, "dopants": {"In": {"effective_coordination_number": 4.52, "oxygen_bond_angstrom": 2.109, "share_of_its_oxygens_on_Si": 0.29, "share_of_its_oxygens_on_Hf": 0.57}, "Ti": {"effective_coordination_number": 4.15, "oxygen_bond_angstrom": 1.868, "share_of_its_oxygens_on_Si": 0.41, "share_of_its_oxygens_on_Hf": 0.41}}, "Si_O_Si_bridges": 40, "oxygens_on_one_Si": 16, "O_O_bonds": 0}, "structure_from_the_learned_potentials": {"cell_angstrom": [10.5, 10.5, 29.0], "elements": "Si O O O O O Si O O O O O Si Si O Si O O O Si O O O Si O Si Si Si O O Si Si O Si Si Si O O O Si Si O Si O O Si O O O O O Si O Si O O O O Si O Si O Si O O O O O O O O O O O O O O O Hf Hf O O O O O Hf Hf Hf Hf O O O O O O O Hf O Hf Hf O Hf O Hf Hf O O O O O Hf O O O O O O Hf O O O Hf O O Hf Hf O Hf O O Hf O Hf Hf O Hf O O O O O O Hf Hf O O O O In O O Ti O Ti O O In O O In O In O O Ti Ti", "tags": "1101111100111111100001001000011101100010000010000010101010100010111001111112221212212121112122112122222122211121121221121211111222122122111222111111111111111111111111", "positions_angstrom": [[9.815, 1.586, 11.865], [0.849, 5.337, 12.804], [5.498, 1.942, 7.907], [5.667, 8.414, 12.084], [8.205, 1.637, 12.018], [3.734, 7.57, 10.225], [2.552, 6.639, 9.611], [9.65, 4.453, 14.58], [8.62, 5.064, 6.807], [3.021, 6.167, 8.114], [2.98, 1.272, 12.426], [6.908, 3.714, 10.97], [4.888, 8.574, 10.7], [6.83, 2.512, 12.075], [6.577, 7.123, 14.203], [3.97, 4.405, 16.706], [6.955, 6.301, 11.676], [2.45, 4.68, 5.904], [6.457, 4.384, 8.136], [3.416, 8.642, 6.368], [3.221, 0.674, 7.547], [8.152, 5.659, 9.449], [1.993, 8.897, 7.164], [6.089, 3.212, 7.085], [3.914, 0.843, 14.742], [8.752, 9.887, 7.429], [2.376, 6.126, 6.599], [6.188, 8.374, 7.919], [5.011, 3.895, 6.081], [3.712, 1.761, 10.0], [2.416, 5.211, 12.408], [4.173, 1.028, 11.34], [9.232, 0.253, 6.13], [7.762, 5.118, 10.95], [10.091, 4.373, 13.021], [0.744, 7.982, 7.691], [3.233, 3.182, 7.9], [9.786, 8.64, 7.602], [1.186, 7.522, 9.245], [7.53, 5.58, 7.923], [8.826, 3.444, 6.708], [0.48, 1.343, 7.747], [0.002, 1.269, 6.188], [3.533, 9.895, 5.338], [2.416, 5.488, 10.755], [3.462, 3.5, 6.3], [7.404, 2.807, 6.237], [4.726, 8.61, 7.302], [8.807, 0.345, 8.749], [3.287, 2.171, 5.394], [5.878, 1.462, 16.424], [3.953, 1.818, 8.449], [4.04, 8.335, 15.257], [2.821, 0.724, 5.941], [2.938, 3.776, 12.945], [9.991, 2.781, 5.781], [5.662, 1.422, 11.691], [9.069, 2.975, 8.25], [6.922, 7.556, 12.713], [6.768, 6.92, 7.501], [9.789, 1.638, 8.808], [0.836, 6.633, 6.761], [1.389, 7.241, 17.071], [7.237, 9.408, 7.255], [3.929, 9.917, 11.042], [10.277, 1.849, 10.318], [10.444, 2.792, 12.753], [3.229, 7.18, 5.687], [1.272, 0.677, 5.427], [9.046, 4.817, 11.878], [0.757, 5.156, 19.726], [5.993, 8.689, 9.51], [7.655, 3.881, 18.75], [8.903, 5.934, 19.869], [0.638, 2.511, 19.114], [10.055, 5.479, 23.613], [1.998, 5.484, 23.652], [7.566, 3.736, 21.844], [6.318, 0.202, 19.668], [0.85, 0.229, 23.233], [9.556, 9.934, 15.106], [10.092, 3.728, 21.656], [1.999, 8.978, 23.652], [1.389, 1.936, 15.1], [4.799, 5.49, 23.594], [2.935, 0.194, 19.119], [3.43, 8.983, 22.118], [2.182, 3.75, 19.359], [5.911, 3.902, 19.529], [2.148, 7.231, 18.521], [4.801, 1.99, 23.596], [9.964, 1.016, 17.238], [10.092, 7.23, 21.656], [4.841, 7.235, 21.635], [4.873, 0.004, 18.36], [2.578, 4.11, 17.462], [8.683, 5.486, 22.14], [10.34, 7.006, 17.597], [8.682, 1.986, 22.14], [0.85, 7.231, 23.234], [7.568, 7.238, 21.844], [6.091, 0.238, 23.228], [4.8, 8.988, 23.592], [8.959, 5.851, 16.189], [0.851, 3.73, 23.235], [2.312, 0.23, 21.834], [4.84, 3.734, 21.639], [7.201, 4.972, 15.864], [2.885, 0.406, 17.118], [3.548, 5.297, 19.985], [6.092, 3.737, 23.227], [4.154, 3.416, 15.382], [8.882, 1.974, 20.095], [7.24, 5.488, 23.657], [3.21, 2.032, 19.956], [2.314, 3.734, 21.837], [10.055, 8.987, 23.612], [5.809, 7.338, 16.028], [6.107, 5.961, 19.788], [2.002, 1.98, 23.652], [8.316, 8.421, 12.728], [6.092, 7.238, 23.224], [9.834, 4.324, 17.288], [1.058, 9.995, 18.986], [4.278, 7.171, 19.525], [9.539, 3.845, 19.318], [9.603, 7.177, 14.801], [3.431, 1.983, 22.12], [7.242, 1.99, 23.662], [7.564, 0.24, 21.846], [6.459, 3.201, 15.486], [7.24, 8.989, 23.658], [3.43, 5.485, 22.12], [9.788, 0.386, 19.264], [2.311, 7.233, 21.833], [8.682, 8.989, 22.138], [5.142, 3.832, 17.686], [6.238, 9.446, 16.004], [3.461, 8.961, 20.062], [4.839, 0.236, 21.639], [10.06, 1.98, 23.608], [10.09, 0.227, 21.653], [0.193, 7.1, 19.642], [7.389, 7.372, 19.185], [1.323, 8.532, 13.531], [1.81, 6.237, 15.862], [6.446, 3.076, 13.52], [6.105, 2.058, 20.133], [10.101, 2.803, 15.899], [5.357, 7.664, 18.018], [10.431, 0.145, 12.316], [9.764, 8.636, 13.865], [3.145, 6.436, 13.206], [4.733, 0.118, 16.318], [9.199, 8.698, 19.848], [7.7, 7.178, 17.162], [1.89, 10.074, 12.418], [7.896, 0.019, 18.424], [8.172, 2.134, 15.523], [1.018, 0.045, 16.315], [4.398, 5.865, 16.204], [7.934, 0.206, 16.32], [6.411, 8.77, 20.165], [1.523, 8.59, 16.179], [3.02, 2.359, 14.278], [2.631, 7.441, 14.67]]}, "structure_after_r2SCAN": {"cell_angstrom": [10.5, 10.5, 29.0], "elements": "Si O O O O O Si O O O O O Si Si O Si O O O Si O O O Si O Si Si Si O O Si Si O Si Si Si O O O Si Si O Si O O Si O O O O O Si O Si O O O O Si O Si O Si O O O O O O O O O O O O O O O Hf Hf O O O O O Hf Hf Hf Hf O O O O O O O Hf O Hf Hf O Hf O Hf Hf O O O O O Hf O O O O O O Hf O O O Hf O O Hf Hf O Hf O O Hf O Hf Hf O Hf O O O O O O Hf Hf O O O O In O O Ti O Ti O O In O O In O In O O Ti Ti", "tags": "1101111100111111100001001000011101100010000010000010101010100010111001111112221212212121112122112122222122211121121221121211111222122122111222111111111111111111111111", "positions_angstrom": [[9.826, 1.612, 11.843], [0.967, 5.315, 12.77], [5.498, 1.942, 7.907], [5.694, 8.432, 12.058], [8.22, 1.667, 11.994], [3.725, 7.622, 10.21], [2.562, 6.67, 9.593], [9.681, 4.529, 14.477], [8.62, 5.064, 6.807], [3.021, 6.167, 8.114], [2.97, 1.288, 12.372], [6.993, 3.746, 10.899], [4.905, 8.599, 10.684], [6.868, 2.574, 12.029], [6.742, 7.174, 14.116], [4.041, 4.51, 16.551], [6.996, 6.327, 11.604], [2.45, 4.68, 5.904], [6.457, 4.384, 8.136], [3.416, 8.642, 6.368], [3.221, 0.674, 7.547], [8.209, 5.688, 9.403], [1.993, 8.897, 7.164], [6.089, 3.212, 7.085], [4.04, 0.965, 14.592], [8.752, 9.887, 7.429], [2.376, 6.126, 6.599], [6.188, 8.374, 7.919], [5.011, 3.895, 6.081], [3.717, 1.786, 9.993], [2.513, 5.205, 12.308], [4.202, 1.075, 11.334], [9.232, 0.253, 6.13], [7.829, 5.152, 10.902], [10.16, 4.416, 12.941], [0.744, 7.982, 7.691], [3.233, 3.182, 7.9], [9.786, 8.64, 7.602], [1.188, 7.544, 9.243], [7.53, 5.58, 7.923], [8.826, 3.444, 6.708], [0.48, 1.343, 7.747], [0.002, 1.269, 6.188], [3.533, 9.895, 5.338], [2.446, 5.477, 10.672], [3.462, 3.5, 6.3], [7.404, 2.807, 6.237], [4.726, 8.61, 7.302], [8.807, 0.345, 8.749], [3.287, 2.171, 5.394], [5.95, 1.573, 16.333], [3.953, 1.818, 8.449], [4.107, 8.38, 15.02], [2.821, 0.724, 5.941], [3.077, 3.771, 12.774], [9.991, 2.781, 5.781], [5.681, 1.502, 11.672], [9.069, 2.975, 8.25], [7.001, 7.603, 12.611], [6.768, 6.92, 7.501], [9.789, 1.638, 8.808], [0.836, 6.633, 6.761], [1.467, 7.329, 16.862], [7.237, 9.408, 7.255], [3.994, 9.965, 11.004], [10.303, 1.863, 10.3], [10.474, 2.822, 12.704], [3.229, 7.18, 5.687], [1.272, 0.677, 5.427], [9.15, 4.892, 11.782], [0.843, 5.285, 19.568], [6.016, 8.684, 9.502], [7.729, 4.0, 18.564], [8.976, 6.069, 19.637], [0.719, 2.664, 18.868], [10.112, 5.592, 23.391], [2.054, 5.598, 23.43], [7.622, 3.849, 21.622], [6.341, 0.316, 19.506], [0.906, 0.342, 23.011], [9.616, 9.981, 14.953], [10.149, 3.841, 21.434], [2.056, 9.091, 23.43], [1.454, 2.022, 14.992], [4.856, 5.604, 23.372], [2.968, 0.3, 18.925], [3.487, 9.096, 21.896], [2.254, 3.865, 19.169], [5.989, 4.017, 19.347], [2.236, 7.329, 18.306], [4.858, 2.103, 23.374], [9.997, 1.078, 17.072], [10.148, 7.343, 21.434], [4.897, 7.348, 21.414], [4.898, 0.119, 18.204], [2.64, 4.22, 17.278], [8.74, 5.599, 21.918], [10.422, 7.125, 17.402], [8.739, 2.099, 21.918], [0.907, 7.344, 23.013], [7.625, 7.351, 21.623], [6.147, 0.352, 23.006], [4.856, 9.101, 23.37], [9.02, 5.969, 16.035], [0.908, 3.843, 23.013], [2.368, 0.344, 21.612], [4.896, 3.847, 21.418], [7.27, 5.076, 15.781], [2.927, 0.495, 16.929], [3.632, 5.406, 19.772], [6.149, 3.85, 23.005], [4.221, 3.543, 15.224], [8.973, 2.065, 19.872], [7.296, 5.601, 23.435], [3.276, 2.143, 19.749], [2.371, 3.847, 21.616], [10.112, 9.1, 23.39], [5.864, 7.466, 15.875], [6.173, 6.093, 19.554], [2.058, 2.093, 23.43], [8.378, 8.481, 12.537], [6.149, 7.351, 23.003], [9.924, 4.462, 17.132], [1.093, 10.088, 18.746], [4.348, 7.285, 19.302], [9.611, 3.955, 19.132], [9.686, 7.24, 14.604], [3.488, 2.096, 21.898], [7.299, 2.103, 23.44], [7.621, 0.353, 21.624], [6.522, 3.319, 15.407], [7.296, 9.102, 23.436], [3.487, 5.598, 21.898], [9.8, 0.42, 19.082], [2.368, 7.346, 21.611], [8.739, 9.102, 21.917], [5.22, 3.901, 17.503], [6.271, 9.575, 15.798], [3.506, 9.069, 19.847], [4.895, 0.349, 21.417], [10.116, 2.093, 23.387], [10.147, 0.34, 21.431], [0.285, 7.196, 19.446], [7.459, 7.525, 18.992], [1.351, 8.517, 13.306], [1.884, 6.305, 15.675], [6.505, 3.209, 13.44], [6.226, 2.184, 19.966], [10.165, 2.892, 15.802], [5.457, 7.867, 17.848], [10.431, 0.162, 12.271], [9.822, 8.706, 13.682], [3.265, 6.439, 13.059], [4.801, 0.249, 16.182], [9.258, 8.827, 19.657], [7.784, 7.344, 16.97], [1.892, 10.094, 12.242], [7.906, 0.083, 18.245], [8.227, 2.235, 15.399], [1.055, 0.11, 16.146], [4.482, 5.988, 16.137], [7.993, 0.286, 16.139], [6.486, 8.896, 20.026], [1.61, 8.669, 15.959], [3.077, 2.434, 14.172], [2.688, 7.495, 14.458]]}, "run_times": ["melt and quench of 2 cells with the learned potential PET-MAD, 64 runs (166 atoms): 2,006 to 6,057 s each on 4 vCPUs (AMD EPYC, Intel Xeon).", "r²SCAN relaxation, 127 runs (166 atoms): 87 to 971 s each on 16 vCPUs (AMD EPYC, Intel Xeon).", "HSE06 single point, 4 runs (166 atoms): 554 to 1,938 s each on 16 vCPUs (AMD EPYC, Intel Xeon)."]}